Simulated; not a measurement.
{"title": "Dissociative adsorption, on bare Ta(110): MoCl₅ dissociates at its bond to Cl", "sort": "dissociative adsorption", "process": "Steps of this sort occur in chemical vapour and atomic layer deposition. These molecules and this surface are one of many combinations that were calculated for comparison, and need not be a working process.", "equation": "MoCl₅ → MoCl₄* + Cl*", "notation": "A star marks what is bound to the surface.", "surface": "bare Ta(110)", "molecules": ["MoCl₅, molybdenum pentachloride"], "series": [{"series": "on several surfaces: MoCl₅ dissociates at its bond to Cl", "what_changes": "the surface", "here": "bare Ta(110)"}, {"series": "on bare Ta(110): MCl₅ dissociates at its bond to Cl", "what_changes": "the central atom M", "here": "Mo"}, {"series": "on bare Ta(110): a precursor of Mo dissociates at its bond to Cl", "what_changes": "the rest of the precursor", "here": "MoCl₅"}, {"series": "on bare Ta(110): MoCl₅ loses one Cl after another, the first as it arrives from the gas", "what_changes": "the number of ligands already lost", "here": 0}], "method": {"slab": "The slab was cut from the bulk crystal, with 4 atomic layers. The lowest 2 are held at the bulk's places. The cell has r²SCAN+rVV10's own lattice constants. For this record DFT relaxed all but the 32 held atoms of the slab's 64 (Ta₆₄), in a periodic cell of 11.41 by 11.41 Å at 109° (1.23 nm²) that is 27.5 Å high.", "dft": "Plane-wave PAW DFT in our DFT code, with a cutoff of 510 eV (around which the plane waves fade out), a 3×3 mesh of k-points shifted from Γ by 0.5 and 0.5 of a step, Gaussian smearing of 0.2 eV and a dipole correction. Each gas is one molecule in a box, at the same cutoff. Structures were converged on r²SCAN+rVV10's own forces, to 0.03 eV/Å unless a doubt says otherwise, by our optimiser, in which a learned potential only chooses the next point. Each energy is then a single point with a search for lower electronic states, magnetic ones included. The values in rev-vdW-DF2 and RPBE are such single points on r²SCAN+rVV10's structures, and not those methods' own minima or saddles. RPBE has no dispersion term, so can put a state that dispersion binds, as it does a large adsorbed molecule, far too high.", "search": "Paths were searched with the potential PET-MAD (PET-MAD-S 1.6, learned from r²SCAN without spin), with D3(BJ) added. From 8 choices of reacting atoms it relaxed 193 poses with the bonds half made, tried to climb from 32 of them to saddles, and drove the bonds from 20 other starts, and found 22 paths, repeats included. The choices were of these sorts: over one Ta atom; with the molecule's Mo brought to a Ta atom bonded to ten Ta, and its Cl to a Ta atom bonded to ten Ta; with only the ligand brought to a Ta atom bonded to ten Ta. A second learned potential made 136 further searches for saddles and relaxed 200 poses of the adsorbed gas. One of the lowest paths was then tried in DFT. A lower path, or another reaction altogether, may exist. Any barrier between the gas and the path's start wasn't searched for in DFT.", "zero_point_terms": "They are harmonic, from the vibrations of 7 atoms at and around the reacting bonds, with all the others held. Each is for r²SCAN+rVV10's own states, and needn't suit a method whose value is between others.", "warnings": "The optimiser's points go through the program's interface for dynamics, which can warn of a trajectory's energy whenever the search jumps to an unrelated structure. A real change of electronic state at a given structure shows against its single point, and is then listed as a doubt."}, "known_errors": ["This sort of step missed our check against measurements. Against 10 barriers from the gas to the dissociation of H₂, CH₄ and NH₃ on elemental metals, derived from experiments, r²SCAN+rVV10 was off by 0.34 eV on average (55% of their mean size), and too low in 9. Of 24 differences over 0.3 eV between those cases, r²SCAN+rVV10 had the right sign in 24, and was off by 0.26 eV (35%) on average. Most of the references are for a rigid face, where ours relaxes. That of H₂ on Ru is on the way in from the gas, where ours is a later saddle. No precursor was checked.", "In 97 random steps of this kind, searched with one potential, a second search with twice the tries found a path more than 0.1 eV lower, or one with no barrier, in 16, where barriers averaged 0.9 eV. Three slower ones hadn't ended, and neither search can find a mechanism that wasn't among its routes.", "On our structures, mostly of non-metals, VASP's single points repeated 133 of r²SCAN+rVV10's barriers to 0.008 eV on average (1% of their mean size), and 159 reaction energies to 0.012 eV (1%). A finer k-mesh moved such values by under 0.01 eV on average (under 1%), and by 0.17 eV at most.", "Energies are electronic ones, extrapolated to no smearing, with no zero-point, thermal or entropy terms and no spin–orbit coupling. They hold for this slab and coverage, and the slab's size wasn't varied for this case."], "doubts": ["Some of these results are doubtful; see the notes after them."], "reacting_bonds": {"site_and_mechanism": "with only the ligand brought to a Ta atom bonded to ten Ta", "bonds_to_break": ["Mo65–Cl67"], "pairs_that_the_search_drew_together": ["Cl67–Ta50"]}, "outcome": "No barrier was found along this path. DFT followed it downhill to the reacted state. It starts 0.74 eV below the reactants apart, with the gas's nearest atom 3.8 Å from one of the surface's. The gas can also stay whole, as the adsorbed complex, and the barrier from that is unknown.", "values": [{"quantity": "barrier from the path's start to its end", "definition": "No saddle was found, in r²SCAN+rVV10. The other methods didn't test that.", "eV": {"r²SCAN+rVV10": 0.0}}, {"quantity": "adsorption energy", "definition": "The energy of the adsorbed complex less that of the reactants apart. It's negative where the gas binds, before it reacts. Only places near the reacting sites were searched.", "eV": {"r²SCAN+rVV10": -8.87, "rev-vdW-DF2": -7.77, "RPBE": -5.58}, "agreement": "The slab's 2 methods with dispersion agree on the sign, and span 1.10 eV, or 12% of r²SCAN+rVV10's value. RPBE, without dispersion, has the same sign as r²SCAN+rVV10.", "zero_point_term_to_add_eV": {"r²SCAN+rVV10": 0.03}}, {"quantity": "reaction energy, with further reactions", "definition": "The energy of the path's end less that of the reactants apart. It's negative where the step releases energy. The product is the minimum in which this path ends, and may not be the lowest. It isn't that of the equation as written, since other bonds have changed too (in the path's end, Ta49–Mo65, Ta49–Cl69, Ta50–Cl69, Ta51–Cl68, Ta52–Mo65, Ta52–Cl66, Ta52–Cl68, Ta53–Cl66 and 9 more formed, and Mo65–Cl66, Mo65–Cl68, Mo65–Cl69 and Mo65–Cl70 parted).", "eV": {"r²SCAN+rVV10": -10.93, "rev-vdW-DF2": -9.69, "RPBE": -7.33}, "agreement": "The slab's 2 methods with dispersion agree on the sign, and span 1.24 eV, or 11% of r²SCAN+rVV10's value. RPBE, without dispersion, has the same sign as r²SCAN+rVV10.", "zero_point_term_to_add_eV": {"r²SCAN+rVV10": 0.02}}, {"quantity": "reaction energy to the lowest product found", "definition": "The same equation's energy, to the lowest product of a separate search over sites and conformers, which a learned potential proposed and DFT relaxed. No path to that product was calculated. This case's series take this value. Its route or site, before it relaxed: with only the ligand brought to a Ta atom bonded to ten Ta. In it Mo65 is bonded to Cl67, Cl69, Cl68, Cl70, Ta52, Ta53, Ta49 and Ta56; Cl66 is bonded to Ta61, Ta50 and Ta62.", "eV": {"r²SCAN+rVV10": -9.95, "rev-vdW-DF2": -8.72, "RPBE": -6.32}, "agreement": "The slab's 2 methods with dispersion agree on the sign, and span 1.23 eV, or 12% of r²SCAN+rVV10's value. RPBE, without dispersion, has the same sign as r²SCAN+rVV10."}], "notes": ["DFT's first path had no barrier, and ended on the surface, before anything left, at -10.93 eV from the reactants apart in r²SCAN+rVV10. It then tried the proposed paths whose products the potential put lower. That gave no path, so this record gives the first."], "states": {"about": "All of these are r²SCAN+rVV10's, unless a key names another method. An atom's number is its place in the cell, and a bonded neighbour is any atom within about 1.3 times the sum of the covalent radii, which at a saddle can be a mere contact. Energies count from the surface before the step, with any arriving gas far away. Atoms' moments are Hirshfeld's. Where a molecule has no bound empty level, its LUMO is a state of its box. A d band's centre is taken from 10 eV below the Fermi level to 5 eV above. The dipole is the whole cell's, and is positive where its positive end is on top.", "in_order": [{"state": "the surface before the step", "is": "a minimum", "bonded_neighbours_Å": {"Ta50": "10 Ta at 2.78 to 3.30"}, "bader_charges_e": {"Ta50": -0.13}, "work_function_eV": 4.98, "d_band_centres_from_the_fermi_level_eV": {"Ta50": 0.65}, "dipole_e_Å": 0.04}, {"state": "the arriving gas", "is": "a molecule of MoCl₅", "lengths_Å": {"Mo65–Cl67": 2.31}, "bonded_neighbours_Å": {"Mo65": "Cl70 2.22, Cl69 2.23, Cl66 2.24, Cl68 2.31, Cl67 2.31", "Cl67": "Mo65 2.31"}, "bader_charges_e": {"Mo65": 2.08, "Cl67": -0.46}, "moments_muB": {"molecule": 1.0, "Mo65": 0.79}, "homo_lumo_gap_eV": {"r²SCAN+rVV10": 0.49}}, {"state": "the adsorbed complex", "is": "a minimum off the path, the lowest that was found with the gas whole, which may lie at another site", "energy_eV": -8.87, "lengths_Å": {"Mo65–Cl67": 2.57, "Mo65–Ta55": 2.62, "Mo65–Ta50": 2.62}, "bonded_neighbours_Å": {"Ta50": "Mo65 2.62, Cl69 2.73, Cl67 2.73, 10 Ta at 2.75 to 3.54", "Ta55": "Mo65 2.62, Cl68 2.73, Cl70 2.73, 10 Ta at 2.75 to 3.54", "Mo65": "Cl66 2.37, Cl69 2.57, Cl68 2.57, Cl70 2.57, Cl67 2.57, Ta55 2.62, Ta50 2.62, Ta51 2.97, Ta54 2.97", "Cl67": "Mo65 2.57, Ta62 2.59, Ta51 2.60, Ta50 2.73"}, "bader_charges_e": {"Ta50": 0.31, "Ta55": 0.31, "Mo65": 0.66, "Cl67": -0.69, "sum over the atoms from the gas": -2.7}, "work_function_eV": 5.25, "dipole_e_Å": -0.15, "other_bonds_since_the_reactants": "Ta49–Cl69, Ta50–Mo65, Ta50–Cl69, Ta51–Mo65, Ta51–Cl67, Ta51–Cl70, Ta54–Mo65, Ta54–Cl68 and 7 more formed"}, {"state": "the path's start", "is": "no minimum, but the point from which DFT's free relaxation began, as the potential's search placed it", "energy_eV": -0.74, "lengths_Å": {"Mo65–Cl67": 2.4, "Cl67–Ta50": 3.81}}, {"state": "the path's end", "is": "a minimum", "energy_eV": -10.93, "lengths_Å": {"Mo65–Cl67": 3.77, "Cl67–Ta50": 2.58}, "bonded_neighbours_Å": {"Ta50": "Cl67 2.58, Cl69 2.92, 10 Ta at 2.71 to 3.36", "Mo65": "Ta64 2.43, Ta49 2.49, Ta61 2.75, Ta52 2.76", "Cl67": "Ta62 2.52, Ta50 2.58, Ta61 2.65"}, "bader_charges_e": {"Ta50": 0.2, "Mo65": -0.41, "Cl67": -0.72, "sum over the atoms from the gas": -4.04}, "work_function_eV": 4.18, "dipole_e_Å": 0.58, "other_bonds_since_the_reactants": "Ta49–Mo65, Ta49–Cl69, Ta50–Cl69, Ta51–Cl68, Ta52–Mo65, Ta52–Cl66, Ta52–Cl68, Ta53–Cl66 and 11 more formed, and Mo65–Cl66, Mo65–Cl68, Mo65–Cl69 and Mo65–Cl70 parted"}]}, "structures": {"about": "Positions in Å of the reacting groups and the atoms that hold them, with the vacuum along +z. The slab is periodic in its plane, so two bonded atoms may be printed a cell apart. The minima and saddles are r²SCAN+rVV10's.", "the path's start": "Ta49 3.81 5.38 12.93; Ta50 2.85 8.07 12.99; Ta51 5.70 0.00 12.90; Ta52 4.76 2.69 12.89; Ta53 6.66 5.37 12.90; Ta54 5.70 8.07 12.90; Ta56 7.61 2.69 12.89; Ta57 -1.90 5.38 12.89; Ta60 -0.95 2.69 12.88; Ta61 0.95 5.37 12.89; Ta62 0.00 8.07 12.90; Ta63 2.85 0.01 12.89; Ta64 1.91 2.69 12.89; Mo65 2.97 6.49 18.44; Cl66 4.60 5.74 17.06; Cl67 2.41 8.11 16.76; Cl68 3.55 4.93 20.04; Cl69 3.26 8.16 19.90; Cl70 0.93 5.58 18.20", "the path's end": "Ta49 3.78 5.35 12.87; Ta50 2.87 8.13 13.00; Ta51 5.83 -0.06 12.88; Ta52 4.73 2.70 13.08; Ta53 6.71 5.41 13.00; Ta54 5.77 8.17 12.91; Ta56 7.71 2.61 12.87; Ta57 -2.00 5.48 12.87; Ta60 -0.99 2.66 12.97; Ta61 0.97 5.36 13.08; Ta62 -0.11 8.14 12.87; Ta63 2.83 -0.04 12.97; Ta64 1.84 2.60 12.72; Mo65 2.74 3.88 14.58; Cl66 6.49 3.62 14.84; Cl67 1.25 7.33 14.83; Cl68 4.42 0.71 14.84; Cl69 4.77 6.77 14.73; Cl70 -0.82 4.41 14.84"}, "notes_on_the_results": {"doubts": ["By the path's end, Ta49–Mo65, Ta49–Cl69, Ta50–Cl69, Ta51–Cl68, Ta52–Mo65, Ta52–Cl66, Ta52–Cl68, Ta53–Cl66 and 9 more formed, and Mo65–Cl66, Mo65–Cl68, Mo65–Cl69 and Mo65–Cl70 parted too. The equation doesn't show that, and the energies include it."]}, "run_times": ["search for the step's paths with the learned potential PET-MAD and D3(BJ) (70 atoms): 1,845 s on 16 vCPUs (AMD EPYC).", "first guesses at the step's saddles with the learned potential PET-MAD and D3(BJ) (70 atoms): 357 s on 16 vCPUs (AMD EPYC).", "searches for saddles and their ends with a learned potential, and not DFT, 3 runs (70 atoms): 13 to 61 s each on one shared H100.", "turning groups about their bonds, with no energies: 3 s on 4 vCPUs (AMD EPYC).", "relaxations with a learned potential, and not DFT, 2 runs (70 atoms): 27 to 60 s each on one shared H100.", "checks of the proposed structures with the learned potential PET-MAD and D3(BJ), 2 runs (70 atoms): 15 to 107 s each on 8 vCPUs (AMD EPYC, Intel Xeon).", "r²SCAN+rVV10 relaxation in our DFT code, with the learned potential PET-MAD choosing the steps, 2 runs (64 atoms): 187 to 255 s each on 16 vCPUs (AMD EPYC).", "r²SCAN+rVV10 single point in our DFT code, with a search for lower electronic states, 2 runs (64 atoms): 1,110 to 1,768 s each on 16 vCPUs (AMD EPYC).", "r²SCAN+rVV10 relaxation of a molecule in our DFT code, with the learned potential PET-MAD choosing the steps (6 atoms): 71 s on 8 vCPUs (AMD EPYC).", "r²SCAN+rVV10 single point of a molecule in our DFT code, with a search for lower electronic states (6 atoms): 48 s on 8 vCPUs (AMD EPYC).", "r²SCAN+rVV10 search for saddles and their ends in our DFT code, with the learned potential PET-MAD choosing the steps, 2 runs (70 atoms): 8,683 to 54,035 s each on 32 vCPUs (AMD EPYC, Intel Xeon).", "r²SCAN+rVV10 single point in our DFT code, with a search for lower electronic states, 9 runs (70 atoms): 570 to 1,176 s each on 32 vCPUs (AMD EPYC, Intel Xeon).", "r²SCAN+rVV10 relaxation in our DFT code, with the learned potential PET-MAD choosing the steps, 7 runs (70 atoms): 891 to 1,993 s each on 32 vCPUs (AMD EPYC, Intel Xeon).", "search for the lowest product with the learned potential PET-MAD and D3(BJ) (70 atoms): 389 s on 16 vCPUs (AMD EPYC).", "rev-vdW-DF2 single point in our DFT code, with a search for lower electronic states, 5 runs (64 to 70 atoms): 635 to 1,212 s each on 16 vCPUs (AMD EPYC, Intel Xeon 6975P-C).", "RPBE single point in our DFT code, with a search for lower electronic states, 5 runs (64 to 70 atoms): 780 to 1,653 s each on 16 vCPUs (AMD EPYC, AMD EPYC 9755, Intel Xeon, Intel Xeon 6975P-C).", "rev-vdW-DF2 single point of a molecule in our DFT code, with a search for lower electronic states (6 atoms): 30 s on 8 vCPUs (AMD EPYC).", "RPBE single point of a molecule in our DFT code, with a search for lower electronic states (6 atoms): 20 s on 8 vCPUs (AMD EPYC).", "rev-vdW-DF2 single points on 2 structures in our DFT code, with a search for lower electronic states (70 atoms): 2,370 s on 16 vCPUs (AMD EPYC).", "RPBE single points on 2 structures in our DFT code, with a search for lower electronic states (70 atoms): 1,887 s on 16 vCPUs (AMD EPYC).", "r²SCAN+rVV10 force constants by finite differences in our DFT code, 6 runs (64 to 70 atoms): 456 to 4,348 s each on 16 vCPUs (AMD EPYC, Intel Xeon, Intel Xeon 6975P-C).", "r²SCAN+rVV10 force constants by finite differences in our DFT code (6 atoms): 450 s on 8 vCPUs (Intel Xeon)."]}